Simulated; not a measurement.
{"formula": "HoVO4", "space_group": "I4_1/amd", "property": "relaxed structure and ground state", "method": {"name": "LDA", "program": "our DFT code", "in_general": "The crystal is relaxed with density functional theory in our DFT code, a plane-wave PAW code, using LDA, the local density approximation, with spin. DFT starts from a learned potential's guess (PET-MAD or PET-OMat) where that lies near the starting structure, and from the starting structure too where the guess goes far. A few collinear magnetic orders are tried wherever a moment survives, and the relaxation keeps the starting symmetry unless such an order lowers it. All this is at 0 K, for perfectly ordered crystals, without zero-point energy, spin–orbit coupling, a Hubbard U or long-range dispersion forces.", "caveats": ["Holding 4f in the core can leave false steps in formation energy against La and Lu, which keep it in the valence. We haven't measured them in LDA. A frozen 4f shell overstates the lanthanides' contraction. In our r²SCAN tests against measured cells, insulators' volumes were typically 2% too large with Pr or Nd and 1 to 2% too small with Dy to Tm, against 0.5% too large with Y, La or Lu.", "Its PAW files were made for PBE, and in tests two programs' LDA formation energies typically differed by 0.01 eV per atom, and by 0.02 in oxides.", "Our PAW files hold the 4f electrons of Ho in the core, as those of a trivalent ion, so its 4f moments and levels are left out unless a method treats that shell by name."]}, "notes": ["Ho is calculated as trivalent, with its 4f electrons held in the core, so their moment and levels are left out. Its PAW file is pslibrary's, regenerated by Quantum ESPRESSO 7.5's atomic code with an added f projector that was set by agreement with VASP.", "Holding 4f in the core can leave false steps in formation energy against La and Lu, which keep it in the valence. We haven't measured them in LDA. A frozen 4f shell overstates the lanthanides' contraction. In our r²SCAN tests against measured cells, insulators' volumes were typically 2% too large with Pr or Nd and 1 to 2% too small with Dy to Tm, against 0.5% too large with Y, La or Lu."], "structure": {"origin_choice": 2, "cell": {"a": 7.002, "c": 6.153}, "sites": [["Ho", "4a", 0, 0.75, 0.125], ["V", "4b", 0, 0.25, 0.375], ["O", "16h", 0, 0.0644, 0.1984]], "relaxed_in": "LDA", "starting_structure": "a measured one from the Crystallography Open Database", "before_relaxation": {"space_group": "I4_1/amd", "origin_choice": 2, "cell": {"a": 7.121, "c": 6.293}, "sites": [["Ho", "4a", 0, 0.75, 0.125], ["V", "4b", 0, 0.25, 0.375], ["O", "16h", 0, 0.064, 0.203]]}}, "values": {"volume_Å3_per_atom": 12.57, "density_g_per_cm3": 6.16, "formation_energy_eV_per_atom": -3.361, "band_gap_eV": 2.92, "least_direct_gap_eV": 2.92, "magnetic_order_without_4f_moments": "none"}, "measured": ["Measured at an unlisted temperature: a = 7.121 Å and c = 6.293 Å (Fuess and Kallel, Journal of Solid State Chemistry 5, 11, 1972; COD 1526061). The relaxed volume is 5.5% smaller. In the measured cell, the relaxed fractional coordinates put every atom within 0.03 Å of its measured place."], "notes_on_the_results": {"notes": ["Relaxed HoVO₄: space group I4_1/amd, 12 atoms in the primitive cell, 12.57 Å³ per atom, 6.16 g/cm³", "Neighbours: Ho has 8 O (4 at 2.25 and 4 at 2.38 Å). V has 4 O at 1.69 Å [VO₄ tetrahedron, angles 100 to 114°]. O has 1 V at 1.69 Å and 2 Ho at 2.25 and 2.38 Å. The shortest Ho–V distance is 3.08 Å, Ho–Ho 3.82 Å and V–V 3.82 Å.", "Formation energy: −3.361 eV per atom, from hcp Ho (space group P6_3/mmc), bcc V (space group Im-3m) and O₂ molecules.", "Magnetism: no moments survive from a start with parallel spins. Ho's 4f moment is left out, since its 4f electrons are held in the core.", "Band gap (LDA): 2.92 eV, direct, at Γ."]}, "run_times": {"this_calculation": ["Our DFT code, LDA single point, 2 runs (12 atoms): 5 s (256 k-points) and 6 s (4×4×4 k-mesh, spin-polarised) on 4 vCPUs (AMD EPYC).", "Our DFT code, LDA relaxation (12 atoms, 4×4×4 k-mesh, 5 steps): 13 s on 4 vCPUs (Intel Xeon).", "Our DFT code, LDA single point with band energies, 2 runs (12 atoms, 4×4×4 k-mesh): 3 s (bands at 9 k-points) and 6 s (bands at 60 k-points) on 4 vCPUs (AMD EPYC).", "Together these used 2.2 vCPU-minutes."]}}